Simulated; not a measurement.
{"formula": "YIn2Ga", "space_group": "P4/mmm", "property": "orbital make-up of the electronic states", "method": {"name": "r²SCAN, with Löwdin's projections of the states", "program": "our DFT code", "known_error": "In our tests on 61 crystals, our DFT code and VASP agreed within 0.05 eV on a centre and 1 point on a share nine times in ten, but another choice of orbitals often changes a share by 10 to 60% of itself, and typically moves a centre by 0.1 eV, or by 0.3 for an early metal's d and 0.7 for a metal's p."}, "notes": ["Our DFT code projects the states on free atoms' orbitals, made orthogonal by Löwdin's method, and our own script averages over energy, so counts and shares are approximate.", "A shell's centre is the mean energy of the middle 80% of its filled states, over all its element's atoms, and its marks are the means around their 10% and 90% points. Its count includes its share of the bonds, so a formally empty shell has one too.", "Energies are from the Fermi level, and states are counted down to −17 eV. A shell may have gaps between its marks, so its centre is a mean and needn't be a level. Weight in a distant band can pull a mark far out, and the centre too.", "Densities of states are of both spins, and are converged to about 5%, except beside narrow peaks and in dips. Those at the Fermi level are averaged over about 0.1 eV, so beside a steep edge they take in its tail.", "The rest of the states lies in shells that aren't named, such as most elements' outer s, or in no orbital, as between the atoms. Most metals' empty p shells aren't projected on, so their neighbours' counts and shares take in part of that weight.", "The d shell of Y is wide enough to take in part of the neighbours' states, so its weight in the filled states and at the Fermi level can be too high.", "These states are calculated without spin–orbit coupling, which would split In 5p."], "structure": {"cell": {"a": 4.429, "c": 4.652}, "sites": [["Y", "1a", 0, 0, 0], ["In", "2e", 0, 0.5, 0.5], ["Ga", "1c", 0.5, 0.5, 0]], "relaxed_in": "r²SCAN", "starting_structure": "a calculated one from the Alexandria database"}, "values": {"filled_shells": {"Y 4d": {"electrons_per_atom": 2.4, "centre_eV": -2.33, "lower_mark_eV": -6.2, "upper_mark_eV": -0.4}, "In 5s": {"electrons_per_atom": 1.1, "centre_eV": -5.63, "lower_mark_eV": -8.7, "upper_mark_eV": -2.1}, "In 5p": {"electrons_per_atom": 1.9, "centre_eV": -3.28, "lower_mark_eV": -7.6, "upper_mark_eV": -0.7}, "Ga 4s": {"electrons_per_atom": 1.2, "centre_eV": -5.84, "lower_mark_eV": -8.6, "upper_mark_eV": -1.9}, "Ga 4p": {"electrons_per_atom": 2.0, "centre_eV": -2.85, "lower_mark_eV": -7.1, "upper_mark_eV": -0.7}}, "states_at_the_fermi_level_per_eV_per_atom": 0.44, "mean_states_per_eV_per_atom_in_ranges_from_the_fermi_level": {"−1.5 to 0 eV": 0.46, "−0.3 to 0 eV": 0.43, "0 to 0.3 eV": 0.42, "0 to 1.5 eV": 0.39}, "shares_at_the_fermi_level_percent": {"Y 4d": 32, "In 5p": 30, "Ga 4p": 17, "In 5s": 10, "Ga 4s": 8, "the rest": 3}, "states_at_the_fermi_level_per_eV_per_atom_of_its_element": {"Y 4d": 0.57, "In 5s": 0.089, "In 5p": 0.27, "Ga 4s": 0.13, "Ga 4p": 0.3}}, "ground_state": {"method": "r²SCAN", "program": "our DFT code", "energy_above_hull_meV_per_atom": 47, "magnetic_order": "none"}, "notes_on_the_results": {"notes": ["Within 1.5 eV of the Fermi level the density of states, per eV and atom and averaged over about 0.1 eV, is highest (0.67) at −1.35 eV. It stays above half of that from −2.78 to +0.28 eV, which reaches beyond those 1.5 eV. Within 1.5 eV of the Fermi level it is lowest (0.30) at +0.35 eV."]}, "run_times": {"this_property": ["Our DFT code, r²SCAN single point with density of states (4 atoms, 8×8×8 k-mesh, 3,150-point k-mesh for the density of states): 23 s on 4 vCPUs (AMD EPYC)."]}}